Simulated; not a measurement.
{"formula": "Sr3Al5", "space_group": "P6_3/mmc", "property": "electric field gradients and quadrupole couplings", "method": {"name": "r²SCAN", "program": "dft", "known_error": "In our tests on 74 crystals, 83 quadrupole couplings of various elements lay typically 10% from the measured ones, and within 25% four times in five, though small ones can be far off."}, "notes": ["The gradients are for atoms at rest. Vzz is the tensor's principal value of largest size. A coupling is the size of eQVzz/h, for the isotope's tabulated quadrupole moment Q (Stone, IAEA, INDC(NDS)-0833, 2021). A site's number counts its element's sites in the structure's order."], "caution": "Some of these results are doubtful; see the notes after them.", "structure": {"cell": {"a": 5.803, "c": 14.49}, "sites": [["Sr", "2a", 0, 0, 0], ["Sr", "4f", "1/3", "2/3", 0.1255], ["Al", "4f", "1/3", "2/3", 0.605], ["Al", "6h", 0.8384, 0.6768, 0.25]], "relaxed_in": "r²SCAN", "starting_structure": "a calculated one, made by putting other elements into a structure from the Materials Project or the Crystallography Open Database and relaxing it with the learned potential PET-OMat"}, "values": {"sites": {"Sr1": {"Vzz_1e21_V_per_m2": 0.97, "asymmetry": 0.0, "isotope": "87Sr", "quadrupole_coupling_size_MHz": 7.16, "highest_NQR_line_MHz": 1.19}, "Sr2": {"Vzz_1e21_V_per_m2": 0.42, "asymmetry": 0.0, "isotope": "87Sr", "quadrupole_coupling_size_MHz": 3.13, "highest_NQR_line_MHz": 0.522}, "Al1": {"Vzz_1e21_V_per_m2": -0.94, "asymmetry": 0.0, "Vzz_axis": "along c", "isotope": "27Al", "quadrupole_coupling_size_MHz": 3.33, "highest_NQR_line_MHz": 0.999}, "Al2": {"Vzz_1e21_V_per_m2": 0.8, "asymmetry": 0.13, "Vzz_axis": "at right angles to c", "isotope": "27Al", "quadrupole_coupling_size_MHz": 2.83, "highest_NQR_line_MHz": 0.847}}}, "ground_state": {"method": "r²SCAN", "program": "dft", "energy_above_hull_meV_per_atom": 1, "magnetic_order": "none"}, "notes_on_the_results": {"notes": ["By Löwdin's projections, Al1's p orbital along the axis of Vzz holds 0.80 electrons, and the two across it 0.75 each on average; Al2's p orbital along the axis of Vzz holds 0.65 electrons, and the two across it 0.77 each on average. These counts move charge from anions to cations, so they compare only between sites with like neighbours, and to about 0.03 electron. In our tests an imbalance of under 0.2 electron followed the gradient poorly.", "At Sr1 and Sr2, a coarser mesh of k-points may change the gradient by up to a quarter, or by 0.04 × 10²¹ V/m² where it is small."]}, "run_times": {"this_property": ["r²SCAN single point with electric field gradients, 2 runs (16 atoms): 6 s (324 k-points) and 8 s (605 k-points) on 16 vCPUs (AMD EPYC).", "r²SCAN single point (16 atoms, 324 k-points): 8 s on 16 vCPUs (AMD EPYC).", "Together these used 5.9 vCPU-minutes."]}}